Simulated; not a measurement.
{"formula": "C7H14ClN10NdO6", "space_group": "P-1", "property": "point defect", "of": {"defect": "F on O's site", "site": ["O", "2i", 0.1629, 0.0695, 0.69]}, "method": {"name": "r²SCAN+rVV10 supercell at one k-point, searched from several starting structures in PBEsol, corrected for its size, and set against HSE06's band edges", "program": "VASP 6.6.1, with our DFT code for the band edges and the permittivity, and pydefect 0.10.1 for the correction"}, "notes": ["Only the nearest neighbours are listed, so longer bonds may be left out.", "The remaining notes are on the crystal's structure and ground state.", "Nd is calculated as trivalent, with its 4f electrons held in the core, so their moment and levels are left out. Its PAW file is pslibrary's, regenerated with an added f projector that was set by agreement with VASP.", "The gap in r²SCAN+rVV10 is usually too narrow, but the 4f levels that are left out, above all Pr's and Tb's, can really lie inside a wide gap, and make the real one narrower still."], "caution": "Some of these results are doubtful; see the notes after them.", "values": {"stable_charges": null, "transition_levels": null, "formation_energy_with_fermi_level_at_valence_band_top_eV": null, "formation_energy_with_fermi_level_in_mid_gap_eV": null}, "structure": {"cell": {"a": 8.862, "b": 10.005, "c": 9.76, "alpha": 65.53, "beta": 71.71, "gamma": 85.7}, "sites": [["Nd", "2i", 0.1107, 0.0616, 0.1723], ["C", "2i", 0.0838, 0.7952, 0.5473], ["C", "2i", 0.1251, 0.7755, 0.0349], ["C", "2i", 0.1676, 0.6658, 0.6383], ["C", "2i", 0.2425, 0.6685, 0.0993], ["C", "2i", 0.2985, 0.0325, 0.588], ["C", "2i", 0.3255, 0.5613, 0.4443], ["C", "2i", 0.373, 0.5511, 0.9092], ["O", "2i", -0.0128, 0.8549, 0.626], ["O", "2i", 0.0762, 0.7643, 0.9325], ["O", "2i", 0.0851, 0.8703, 0.0907], ["O", "2i", 0.1222, 0.8346, 0.4005], ["O", "2i", 0.1629, 0.0695, 0.69], ["O", "2i", 0.2748, 0.1346, 0.8924], ["N", "2i", 0.1149, 0.4321, 0.6356], ["N", "2i", 0.19, 0.4206, 0.1313], ["N", "2i", 0.1807, 0.3612, 0.551], ["N", "2i", 0.2052, 0.559, 0.5712], ["N", "2i", 0.2401, 0.3437, 0.0503], ["N", "2i", 0.2726, 0.5523, 0.0453], ["N", "2i", 0.3107, 0.4358, 0.4312], ["N", "2i", 0.3542, 0.4189, 0.9115], ["N", "2i", 0.4419, 0.6683, 0.3542], ["N", "2i", 0.4697, 0.6647, 0.7911], ["H", "2i", 0.0942, 0.6103, 0.7609], ["H", "2i", 0.1506, 0.1773, 0.6327], ["H", "2i", 0.1925, 0.6179, 0.2276], ["H", "2i", 0.2238, 0.1088, 0.8299], ["H", "2i", 0.279, 0.7089, 0.6357], ["H", "2i", 0.2736, 0.0405, 0.4823], ["H", "2i", 0.3547, 0.7294, 0.0674], ["H", "2i", 0.3249, 0.9206, 0.6548], ["H", "2i", 0.3723, 0.0816, 0.8862], ["H", "2i", 0.4013, 0.1066, 0.5539], ["H", "2i", 0.4117, 0.7731, 0.3341], ["H", "2i", 0.4435, 0.3618, 0.2907], ["H", "2i", 0.4978, 0.7485, 0.8139], ["H", "2i", 0.4773, 0.3448, 0.7399], ["Cl", "2i", 0.4305, 0.043, 0.177]], "relaxed_in": "r²SCAN+rVV10", "starting_structure": "a measured one from the Crystallography Open Database"}, "ground_state": {"method": "r²SCAN+rVV10", "program": "our DFT code", "energy_above_hull_meV_per_atom": 209, "magnetic_order_without_4f_moments": "none"}, "notes_on_the_results": {"notes": ["Charges from +1 to −1 were calculated, in a supercell of 78 atoms whose images lie 8.9 Å apart. There, at one mean-value k-point, away from Γ, VASP relaxed 13 defect structures with PBEsol, and then, with r²SCAN+rVV10, the best at each charge that the defect held. A relaxation stops, often at its first step in the second functional, once it is predicted to gain under 4 meV more in the first or 8 meV in the second, and that gain is counted. One that runs out of steps may have up to 50 meV left. The size correction (after Kumagai and Oba) uses a static permittivity of 4.1 to 5.4 by axis. Of three sites it is on the one that is lowest at a charge of +1, by 0.25 and 0.37 eV in PBEsol. Its other charges were started only there, and on another site its levels may differ. Of the six sites that O has, only three were calculated.", "The band edges are HSE06's, by our DFT code, 5.3 eV apart. Aligned by the mean electrostatic potential, HSE06's valence-band top lies 0.54 eV below r²SCAN+rVV10's, and its conduction-band bottom 0.55 eV above r²SCAN+rVV10's, whose gap is 4.24 eV with the supercell's settings. The 4f electrons of Nd are held in the core, so any band edge, level or trapping that they would bring is left out. Unless it is said below, a deep level stays put while those edges move, so its depth changes by that edge's shift.", "The defect's levels aren't settled, since at a charge of −1 a run didn't finish or didn't settle.", "The study goes on without counting those runs of the defect, so none of the numbers below is settled. As the Fermi level rises through the gap, the defect's charge goes from +1 to −1. (+1/−1) lies 2.01 eV above the valence-band top and 3.32 eV below the conduction-band bottom. It takes more than one electron at once (negative U), and there the charge 0 lies 0.44 eV higher with its hole self-trapped (and its self-interaction taken out). A missing state could only deepen the donor level.", "At a charge of +1, it has 1 C at 1.45 Å, where O had 1 H at 1.01 Å and 1 C at 1.43 Å (of which 1 H is now 2.44 Å away), and lies 0.3 Å off the site, and one H atom has moved 1.2 Å away from the defect's site. At a charge of −1, it has 1 H at 1.48 Å, where O had 1 H at 1.01 Å (of which 1 H is now 2.14 Å away), and lies 0.7 Å off the site, and one H atom has moved 1.4 Å off its site.", "Formation energy, not settled: 1.31 eV with the Fermi level in mid-gap (−0.05 eV at the valence-band top and −1.36 eV at the conduction-band bottom), with chemical potentials, counted from the elements at 0 K, of −4.09 eV for F and −2.29 eV for O, in equilibrium with elemental C, solid C₃H₆N₆, solid Nd(CO₃)(OH) from the Materials Project and solid Nd(CO₃)F from OQMD. By these energies the crystal can't form from Cl₂, H₂, N₂ and O₂ at 1000 K and 1 bar (−1.20 eV for Cl, −0.71 eV for H, −1.03 eV for N and −1.10 eV for O), so, of the growths that its competing phases allow, the one that needs the least of those gases is taken, whether or not it is the best. Where the energy is below zero, the defect would form until it had moved the Fermi level. The competing phases have Nd only as trivalent, so a real phase with another valence could raise the defect's least cost. These energies put the crystal 204 meV per atom above its competing phases of other formulas, so it is taken as level with them, which narrows the chemical potentials' range or fixes them.", "At a charge of 0 the defect can capture an electron from the conduction-band bottom, which frees 3.75 eV. Its luminescence isn't settled, since its levels aren't, so these numbers are only for information. The atoms then move, by 2.8 amu^½ Å in mass-weighted distance, and give 0.76 eV to phonons, so the emission peaks at 3.00 eV. Of that relaxation, 0.31 eV is the correction for the cell's size, mostly for the ions' polarisation beyond it. The motion and its forces are only those within the cell. By the forces that set off that motion, the phonons' mean energy is 143 meV, and so the Huang–Rhys factor is 5.3. That makes the band 0.78 eV wide at half its height in the cold, and 0.78 eV at 300 K. The two states' parabolas cross 3.0 eV up, which is the classical barrier to capture without light. Any error in HSE06's gap passes into these energies. This capture is at the level (0/−1), 1.58 eV above the valence-band top and 3.75 eV below the conduction-band bottom. That isn't among the levels above, since the state at a charge of 0 misses being stable by 0.44 eV where it comes nearest. In that state the hole traps itself. 32% of its orbital is on one N, with 52% in all on four more N nearby. The first N's 2 bonds to H, of 1.02 Å, lengthen by between 0.01 and 0.03 Å, and its bond to C, of 1.35 Å, shortens by 0.04 Å. The N moves 0.19 Å relative to those neighbours.", "At a charge of −1 at least one starting structure didn't settle, or rearranged the whole cell, and is left out."], "on_the_method": {"known_error": "Twenty donors' levels were 0.15 eV from measured ones on average, but the seven deeper than 0.1 eV were 0.4 off and the worst 1.4; formation energies were 0.5 eV off for Schottky and Frenkel pairs, nearly all in halides, and a like calculation of neutral oxygen vacancies was 0.8 eV off."}}, "run_times": {"this_property": ["Our DFT code, r²SCAN single point, 2 runs (78 atoms): 15 s (18 k-points) and 33 s (60 k-points) on 16 vCPUs (AMD EPYC).", "Our DFT code, r²SCAN single point with band energies, 3 runs (78 atoms): from 20 s (36 k-points, bands at 4 k-points) to 37 s (18 k-points, bands at 53 k-points) on 16 vCPUs (AMD EPYC), summing to 87 s.", "Our DFT code, HSE06 single point with band energies (78 atoms, 8 k-points, bands at 3 k-points): 4.0 min on 32 vCPUs (AMD EPYC).", "Our DFT code, r²SCAN DFPT Γ-point phonons, permittivity and Born charges with their ground state (78 atoms, 18 k-points): 2.8 h on 16 vCPUs (AMD EPYC).", "pydefect, finite-size charge corrections, 28 runs: 2 to 4 s each on 4 vCPUs (Intel Xeon), summing to 80 s.", "Its runs, timed or not, include those on the perfect crystal, and any on an element, but not those behind its hull of competing phases."]}}